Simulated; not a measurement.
{"formula": "Sc3Hf2N4", "space_group": "C2/m", "property": "Bader charges", "method": {"name": "r²SCAN, with Bader's analysis of the density", "program": "our DFT code", "known_error": "In our tests on over 100 crystals, our DFT code's and VASP's mean charges of an element differed by 0.01 e in the median, and by about 0.3 e at most, in perchlorates, where our DFT code's match a calculation with all the electrons."}, "notes": ["Sites are numbered by element in the order of the structure's list, and are given only where an element's atoms differ by 0.05 e or more.", "A Bader charge is not an oxidation state: in a salt it's usually smaller, and in an alloy it also counts how the atoms share the space.", "Our own script averages the atoms' charges, and gives any maximum of the density on a bond between two like atoms of a non-metal or metalloid to those atoms.", "Electrons between the atoms, as in an electride, count as an atom's unless the density has a maximum there.", "The values leave out spin–orbit coupling."], "values": {"mean_charges_e": {"Sc": 1.72, "Hf": 1.36, "N": -1.97}, "charges_of_unlike_sites_e": {"Sc1": 1.77, "Sc2": 1.69}, "mean_basin_volumes_Å3": {"Sc": 9.4, "Hf": 16.6, "N": 13.5}}, "structure": {"cell": {"a": 10.629, "b": 3.216, "c": 7.821, "beta": 120.38}, "sites": [["Sc", "2a", 0, 0, 0], ["Sc", "4i", 0.2045, 0, 0.8069], ["Hf", "4i", 0.3953, 0, 0.6099], ["N", "4i", 0.1993, 0, 0.3011], ["N", "4i", 0.4023, 0, 0.1045]], "relaxed_in": "r²SCAN", "starting_structure": "a calculated one from the Alexandria database"}, "ground_state": {"method": "r²SCAN", "program": "our DFT code", "energy_above_hull_meV_per_atom": 76, "magnetic_order": "none"}, "run_times": {"this_property": ["Our DFT code, r²SCAN single point with Bader charges (9 atoms, 800 k-points): 14 s on 16 vCPUs (AMD EPYC)."]}}